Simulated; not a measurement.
{"formula": "NpPd2Au3", "space_group": "Imm2", "property": "Mössbauer parameters", "of": {"nucleus": "237Np"}, "method": {"name": "r²SCAN", "program": "dft", "known_error": "In our tests its isomer shifts missed 6 measured ones by 6 mm/s on average, of a range of 92."}, "notes": ["The parameters are for atoms at rest. They are calculated with harder PAW data than usual. Velocities are for the γ ray of 59.54 keV. The coupling is eQVzz, for the ground level's tabulated quadrupole moment Q of +3886 mb (Stone, IAEA, INDC(NDS)-0833, 2021).", "The isomer shift is against NpAl₂, from the density at the nucleus by a straight line that is fitted to the measured shifts of 6 sites. So few sites, of which only one is in a metal, make the known error itself unsure. The one of Np(VI) was missed by 16 mm/s when it was left out of the fit. We haven't compared this nucleus's calculated couplings with measured ones.", "Spin–orbit coupling is left out, which can move the gradients at and beside Np and Au. In our tests it moved some heavy elements' by next to nothing, and Bi's in Bi₂Se₃ by over half.", "The gradients are those of the magnetic state, whose order, uneven filling of the orbitals or slight distortion can give a site a gradient or an asymmetry that the structure's symmetry forbids.", "The remaining notes are on the crystal's structure and ground state.", "A partly filled 5f shell has several states in r²SCAN, and a calculation can end in one that is up to 0.1 eV per atom above the lowest, with another gap and another ranking of the magnetic orders. In our tests, r²SCAN's volumes for metals with moments on uranium, plutonium or americium ran from 6% too small to 15% too large.", "The ground state's moments on neptunium are the spins alone, without the orbital moments that spin–orbit coupling brings. The real moments on neptunium, and their order, may be quite different, and in many such metals they vanish.", "DFT can miss strong correlation in the 5f bands of neptunium, so the real states at the Fermi level may be quite different.", "r²SCAN can give a metal moments that are too large, or that the real one lacks, and can choose the wrong order."], "caution": "The crystal's structure or ground state is in some doubt; see the notes after the results.", "structure": {"cell": {"a": 5.408, "b": 5.479, "c": 7.64}, "sites": [["Np", "2a", 0, 0, 0], ["Pd", "4d", 0, 0.2497, 0.3721], ["Au", "2b", 0, 0.5, 0.7445], ["Au", "4c", 0.2492, 0, 0.6209]], "relaxed_in": "r²SCAN", "starting_structure": "a guess, made by putting other elements into another crystal's structure, and relaxing or resizing it with learned potentials"}, "values": {"sites": {"Np": {"isomer_shift_mm_per_s": 18, "quadrupole_coupling_mm_per_s": null}}}, "ground_state": {"method": "r²SCAN", "program": "dft", "energy_above_hull_meV_per_atom": 0, "magnetic_order": "antiferromagnetic", "kind_of_order_is_decided_in_this_method": false}, "notes_on_the_results": {"notes": ["At Np the calculation gives a quadrupole coupling eQVzz of +1.71 mm/s, from Vzz = +0.87 along b and η = 0.93 (a coarser mesh of k-points changes it by 0.17 mm/s), with Vzz in 10²¹ V/m².", "No quadrupole coupling is given as a value, since the f shell may be partly filled, and this calculation can't be relied on for which of its orbitals are filled.", "No hyperfine field is given, since at Np it usually comes mostly from the 5f electrons' orbital moment, which needs spin–orbit coupling.", "The remaining notes are on the crystal's structure and ground state.", "Spin–orbit coupling takes the ground state's density of states at the Fermi level from 0.20 to 0.24 per eV per atom.", "Its orders lie further apart than couplings of spins could put them, mostly by their fillings of the 5f orbitals, so the order is in doubt."]}, "run_times": {"this_property": ["r²SCAN single point with electric field gradients, with its SCF unconverged, 4 runs (12 atoms, spin-polarised, 800 eV cutoff): from 22 min (405 k-points) to 70 min (864 k-points) on 16 vCPUs, summing to 3.2 h.", "r²SCAN single point with electric field gradients, 2 runs (12 atoms, spin-polarised, 800 eV cutoff): 43 min (405 k-points) and 46 min (864 k-points) on 32 vCPUs (Intel Xeon).", "Together these used 99 vCPU-hours."]}}